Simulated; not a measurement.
{"formula": "Sc5Zr3N8", "space_group": "R-3m", "property": "Bader charges", "method": {"name": "r²SCAN, with Bader's analysis of the density", "program": "our DFT code", "known_error": "In our tests on over 100 crystals, our DFT code's and VASP's mean charges of an element differed by 0.01 e in the median, and by about 0.3 e at most, in perchlorates, where our DFT code's match a calculation with all the electrons."}, "notes": ["A Bader charge is not an oxidation state: in a salt it's usually smaller, and in an alloy it also counts how the atoms share the space.", "Our own script averages the atoms' charges, and gives any maximum of the density on a bond between two like atoms of a non-metal or metalloid to those atoms.", "Electrons between the atoms, as in an electride, count as an atom's unless the density has a maximum there."], "structure": {"cell": {"a": 6.407, "c": 15.688}, "sites": [["Sc", "3a", 0, 0, 0], ["Sc", "3b", 0, 0, 0.5], ["Sc", "9d", 0.5, 0, 0.5], ["Zr", "9e", 0.5, 0, 0], ["N", "6c", 0, 0, 0.25], ["N", "18h", 0.1663, 0.8337, 0.5837]], "relaxed_in": "r²SCAN", "starting_structure": "a calculated one from the Alexandria database"}, "values": {"mean_charges_e": {"Sc": 1.81, "Zr": 2.13, "N": -1.93}, "mean_basin_volumes_Å3": {"Sc": 8.9, "Zr": 11.0, "N": 13.6}}, "ground_state": {"method": "r²SCAN", "program": "our DFT code", "energy_above_hull_meV_per_atom": 3, "magnetic_order": "none"}, "run_times": {"this_property": ["Our DFT code, r²SCAN single point with Bader charges (16 atoms, 8×8×8 k-mesh): 8 s on 16 vCPUs (AMD EPYC)."]}}